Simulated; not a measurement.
{"formula": "Ir7Al", "space_group": "Fm-3m", "property": "plasma frequency and Fermi velocity", "method": {"name": "r²SCAN", "program": "The DFT code and BoltzTraP2 26.3.1", "known_error": "In our tests on 28 metals, its plasma frequencies missed the measured ones by 13% in the median and were mostly too high, most of all in the magnets Fe and FeSn, at 1.7 and 2.6 times the measured."}, "notes": ["BoltzTraP2 interpolated the bands from 1059 irreducible k-points. The sums over the Fermi surface are at 300 K, without spin–orbit coupling. The plasma frequency is Drude's, unscreened. All electrons are taken to have one mean free path λ, which isn't calculated. Correlations that make electrons heavier are left out."], "values": {"plasma_frequency_eV": 7.49, "rms_fermi_velocity_1e5_m_per_s": 6.76, "resistivity_times_mean_free_path_1e-16_ohm_m2": 6.48}, "structure": {"cell": {"a": 7.672}, "sites": [["Ir", "4a", 0, 0, 0], ["Ir", "24d", 0, 0.25, 0.25], ["Al", "4b", 0.5, 0.5, 0.5]], "relaxed_in": "r²SCAN", "starting_structure": "a calculated one from the Alexandria database"}, "ground_state": {"method": "r²SCAN", "program": "dft", "energy_above_hull_meV_per_atom": 11, "magnetic_order": "none"}, "run_times": {"this_property": ["r²SCAN single point with band energies, 3 runs (8 atoms, 432 k-points): from 8 s (bands at 35 k-points) to 10 s (bands at 72 k-points) on 4 vCPUs (AMD EPYC), summing to 26 s.", "r²SCAN single point with band energies, 6 runs (8 atoms, 432 k-points): from 7 s (bands at 320 k-points) to 17 s (bands at 1,059 k-points) on 16 vCPUs (AMD EPYC), summing to 63 s.", "BoltzTraP2, band interpolation and Boltzmann transport, 5 runs (8 atoms, 12 bands): from 14 s (35 irreducible k-points) to 38 s (1,059 irreducible k-points) on 4 vCPUs (Intel Xeon), summing to 1.9 min.", "Together these used 26 vCPU-minutes."]}}